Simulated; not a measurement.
{"formula": "Fe7B3", "space_group": "P6_3mc", "property": "Bader charges", "method": {"name": "r²SCAN, with Bader's analysis of the density", "program": "our DFT code", "known_error": "In our tests on over 100 crystals, our DFT code's and VASP's mean charges of an element differed by 0.01 e in the median, and by about 0.3 e at most, in perchlorates, where our DFT code's match a calculation with all the electrons."}, "notes": ["Sites are numbered by element in the order of the structure's list, and are given only where an element's atoms differ by 0.05 e or more.", "A Bader charge is not an oxidation state: in a salt it's usually smaller, and in an alloy it also counts how the atoms share the space.", "Our own script averages the atoms' charges, and gives any maximum of the density on a bond between two like atoms of a non-metal or metalloid to those atoms.", "Electrons between the atoms, as in an electride, count as an atom's unless the density has a maximum there.", "The remaining notes are on the crystal's structure and ground state.", "r²SCAN puts the magnetic metals Cr, Fe and Co too low in energy beside many of their compounds, so one that has been made can seem unstable, most of all where that element is among its competing phases.", "r²SCAN can give a metal moments that are too large, or that the real one lacks, and can choose the wrong order."], "values": {"mean_charges_e": {"Fe": 0.34, "B": -0.78}, "charges_of_unlike_sites_e": {"Fe1": 0.28, "Fe2": 0.37, "Fe3": 0.32}, "mean_basin_volumes_Å3": {"Fe": 10.0, "B": 8.6}}, "structure": {"cell": {"a": 7.194, "c": 4.269}, "sites": [["Fe", "2b", "1/3", "2/3", 0], ["Fe", "6c", 0.1269, 0.8731, 0.232], ["Fe", "6c", 0.4574, 0.5426, 0.4878], ["B", "6c", 0.1873, 0.8127, 0.7801]], "relaxed_in": "r²SCAN", "starting_structure": "a guess, made by putting other elements into another crystal's structure, and relaxing or resizing it with learned potentials"}, "ground_state": {"method": "r²SCAN", "program": "our DFT code", "energy_above_hull_meV_per_atom": 67, "magnetic_order": "ferromagnetic"}, "run_times": {"this_property": ["Our DFT code, r²SCAN single point with Bader charges (20 atoms, 588 k-points, spin-polarised): 93 s on 16 vCPUs (AMD EPYC)."]}}